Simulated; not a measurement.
{"material": "Pm-3m SrTl(111) on Pm-3m YB₆(111)", "family": "joints between two conductors", "design": {"substrate": "YB6", "film": "SrTl", "fit": 1}, "method": "One abrupt interface between two stoichiometric slabs in vacuum, at 0 K, with the film strained to the substrate. Each crystal was relaxed beforehand in r²SCAN+rVV10 in VASP. The learned potential PET-MAD ranked its faces and endings, and with D3 chose the arrangement, and but for a ferromagnet set the film's thinning and inner displacements and each slab's far face, which DFT holds as they are. r²SCAN+rVV10 in our DFT code (PAW, 480 eV, dipole correction) relaxed up to 6 Å on each side of the interface, and the same atoms of each slab alone, for up to three pairs of endings. The values are those of the pair with the highest work of separation less what its two cuts cost in the potential.", "check_against_measurements": {"summary": "The works were compared with published values for 30 pairs. The 6 pairs of solid elements, whose values rest on estimated surface energies, were 0.27 J/m² off (root mean square), but the 24 of a metal on a carbide, nitride or boride, mostly measured as liquid drops and then raised by 28% (the median by which the solid metals' calculated surface energies exceed their liquids' measured surface tensions), were 1.3 J/m² too high on average, and their differences hardly beat predicting none (1.15 against 1.26 J/m²). The work functions of 41 faces, nearly all of elements, were 0.31 eV off, and 0.11 eV too low on average. Works between other compounds, and the distance, are unchecked. About a fifth of the library was added after this comparison: most of its magnets, ordered alloys and semimetals, every crystal of over 24 atoms, and those with Pr, Nd or a noble gas.", "properties": {"work of separation": {"bar": "missed, with an error in a change of 1.18 J/m², against a bar of 0.45 and 1.44 for predicting no change", "least_change_taken_as_resolved": "1.45 J/m²"}, "contact potential": {"bar": "missed, with an error in a change of 0.41 eV, against a bar of 0.30 and 0.82 for predicting no change", "least_change_taken_as_resolved": "0.45 eV"}}}, "known_limit": "Where a line on other endings gives only their values, their warnings weren't printed. Such an ending may have a field, charge in its bands, next to no gap or rearranged atoms, as about half of those in a test of junctions did.", "warnings": ["Nothing tests whether the two crystals would react, or whether this interface could be grown. Other faces, endings or oxygen contents can give very different values."], "substrate": {"formula": "YB6", "space_group": "Pm-3m", "lattice_lengths_A": [4.086, 4.086, 4.086], "face": "(111)", "cells_in_the_ending": 1, "outer_planes_before_relaxing": "B₃, Y at 0.5 Å, B₃ at 0.9 Å, B₃ at 2.4 Å", "bare_work_function_eV": 4.23}, "film": {"formula": "SrTl", "space_group": "Pm-3m", "lattice_lengths_A": [4.033, 4.033, 4.033], "face": "(111)", "cells_in_the_ending": 1, "outer_planes_before_relaxing": "Sr, Tl at 1.2 Å, Sr at 2.3 Å", "bare_work_function_eV": 2.54}, "fit": "1 cell of SrTl(111) on 1 of YB₆(111), with [01-1] along [10-1], in 28.9 Å² and 45 atoms; the film is strained by +1.3% and +1.3% in the plane and −0.3% along its normal", "values": {"work_of_separation_J_per_m2": 1.4, "shortest_distance_across_A": 2.82, "contact_potential_eV": -1.69}, "standard_errors": {"work_of_separation_J_per_m2": 0.02, "contact_potential_eV": 0.49, "shortest_distance_across_A": 0.14}, "definitions": {"work_of_separation_J_per_m2": "The energy to part the interface into two relaxed slabs, with the film still strained.", "shortest_distance_across_A": "The shortest distance between an atom of the substrate and one of the film.", "contact_potential_eV": "The film's work function less the substrate's, on the bare faces that join.", "standard_errors": "Rough allowances for tied endings, a field in a slab or charge in r²SCAN's bands. They aren't statistical, and leave out the method's own error."}, "search": ["the learned potential PET-MAD, with D3's dispersion, relaxed 32 placings of 2 pairs of endings, and has a work of separation of 1.45 J/m² for this one", "YB₆ ends, before relaxing and in one cell of its face, in B₃, Y at 0.5 Å, B₃ at 0.9 Å, B₃ at 2.4 Å", "SrTl ends, before relaxing and in one cell of its face, in Sr, Tl at 1.2 Å, Sr at 2.3 Å"], "other_endings": ["in the same DFT with SrTl ending in Tl, Sr at 1.2 Å, Tl at 2.3 Å, which ranks 0.04 J/m² behind: contact potential −0.71 eV and work of separation 1.37 J/m²", "another pair of endings ties with the first, in this ranking or in the potential's alone, so its values could have come first"], "bonding": "shortest distance across 2.82 Å (Sr–B, the film's atom first); contacts within 1.17 times their covalent radii and 0.7 Å of both atoms' shortest: Sr–B 20.8 per nm² at 2.82–2.97 Å, Tl–Y 3.5 per nm² at 3.37 Å", "structure": {"cell_A": [[5.778, 0.0, 0.0], [-2.889, 5.004, 0.0], [0.0, 0.0, 35.84]], "symbols": "B B B Y B B B B B B Y B B B B B B Y B B B B B B Y B B B B B B Y B B B Tl Sr Tl Sr Tl Sr Tl Sr Tl Sr", "substrate_atoms": 35, "positions_from_the_learned_potential_A": [[4.98, 0.46, 6.98], [2.89, 4.08, 6.98], [0.8, 0.46, 6.98], [-0.01, 3.34, 7.57], [3.75, 1.17, 7.71], [2.89, 2.65, 7.71], [2.04, 1.18, 7.71], [2.03, 2.16, 9.16], [2.89, 0.67, 9.16], [3.75, 2.16, 9.16], [0.0, 0.0, 9.66], [0.88, 2.83, 10.1], [-0.0, 4.35, 10.1], [-0.88, 2.83, 10.1], [-0.87, 3.84, 11.51], [0.0, 2.33, 11.51], [0.87, 3.84, 11.51], [2.89, 1.67, 11.97], [-2.02, 4.5, 12.43], [-0.0, 1.0, 12.43], [2.02, 4.5, 12.43], [4.91, 0.5, 13.84], [2.89, 4.0, 13.84], [0.87, 0.5, 13.84], [0.06, 3.3, 14.39], [3.75, 1.17, 14.76], [2.89, 2.66, 14.76], [2.02, 1.17, 14.76], [2.02, 2.17, 16.21], [2.89, 0.66, 16.21], [3.75, 2.16, 16.2], [0.09, 0.03, 16.54], [0.81, 2.86, 17.02], [-0.01, 4.27, 17.01], [-0.81, 2.86, 16.99], [2.94, 1.69, 28.86], [0.05, 3.35, 28.05], [0.06, 0.01, 27.12], [2.94, 1.67, 25.58], [0.05, 3.34, 24.45], [0.05, 0.0, 23.35], [2.95, 1.67, 22.19], [0.05, 3.34, 20.9], [0.05, 0.01, 19.94], [2.94, 1.68, 18.82]], "relaxed_positions_A": [[4.98, 0.46, 6.98], [2.89, 4.08, 6.98], [0.8, 0.46, 6.98], [-0.01, 3.34, 7.57], [3.75, 1.17, 7.71], [2.89, 2.65, 7.71], [2.04, 1.18, 7.71], [2.03, 2.16, 9.16], [2.89, 0.67, 9.16], [3.75, 2.16, 9.16], [0.0, 0.0, 9.66], [0.88, 2.83, 10.1], [-0.0, 4.35, 10.1], [-0.88, 2.83, 10.1], [-0.87, 3.84, 11.51], [0.0, 2.33, 11.51], [0.87, 3.84, 11.51], [2.89, 1.67, 11.97], [-2.02, 4.5, 12.46], [0.0, 1.0, 12.46], [2.02, 4.5, 12.46], [4.91, 0.5, 13.88], [2.89, 3.99, 13.88], [0.88, 0.5, 13.88], [0.0, 3.34, 14.51], [3.76, 1.16, 14.83], [2.89, 2.67, 14.83], [2.02, 1.16, 14.83], [2.02, 2.17, 16.26], [2.89, 0.66, 16.26], [3.77, 2.17, 16.26], [-0.02, -0.02, 16.6], [0.83, 2.87, 17.13], [0.01, 4.28, 17.13], [-0.81, 2.87, 17.13], [2.92, 1.68, 28.86], [0.03, 3.35, 28.05], [0.04, 0.01, 27.12], [2.92, 1.67, 25.58], [0.03, 3.34, 24.45], [0.06, -0.01, 23.35], [2.99, 1.63, 22.2], [0.02, 3.33, 20.74], [0.01, 0.0, 19.97], [2.9, 1.67, 18.89]], "largest_force_eV_per_A": 0.04}, "run_times": ["structure search with the learned potential PET-MAD and D3 (45 atoms): 134 s on 16 vCPUs (AMD EPYC).", "r²SCAN+rVV10 relaxation of a slab in our DFT code, 5 runs (10 to 45 atoms): 10 to 87 s each on 16 vCPUs (AMD EPYC).", "r²SCAN+rVV10 single point of a slab in our DFT code, 5 runs (10 to 45 atoms): 8 to 59 s each on 16 vCPUs (AMD EPYC)."]}